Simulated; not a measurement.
{"series": "β-Hydride elimination from NMe2 in Sn(NMe2)3Z, in the gas", "what_changes": "the ligand Z, which stays", "about": "These values are gathered from the members' own records, and the series may have further members that aren't given here. A pair of members is compared in the methods that have both. The methods disagree on it if two put it in opposite orders, each by more than any stated margin, and it's otherwise too close to tell if one is within that margin. Signs are counted likewise. A percentage is null where the mean size is within the margin. Agreement between methods doesn't show that they're right.", "quantities": [{"quantity": "the reaction's enthalpy at 298 K, in kJ/mol", "methods_and_checks": ["Single points, in Gaussian bases, on PBE0-D3(BJ) structures, with shared vibrational and spin–orbit terms. CCSD(T) is in a triple-zeta basis, with MP2's correction to quadruple zeta. A member may never have been made. The check that follows covers only the members that are marked as within it. On 16 measured enthalpies of reductive elimination (of H2, CH4, SiH4 or a halogen, mostly from groups 13 and 14), ωB97M-V is off by a mean of 11 kJ/mol (3.7%), and passes the marks that were set beforehand."], "members": [{"member": "SnMe(NMe2)3 (Z = Me)", "ωB97M-V": 99.7, "PBE0-D3(BJ)": 107.5, "r²SCAN-D4": 101.5, "ωB97M(2)": 102.2, "CCSD(T)": 99.9}, {"member": "Sn(iPr)(NMe2)3 (Z = iPr, isopropyl)", "ωB97M-V": 101.8, "PBE0-D3(BJ)": 108.9, "r²SCAN-D4": 103.0, "ωB97M(2)": 104.1, "CCSD(T)": 101.8}, {"member": "Sn(tBu)(NMe2)3 (Z = tBu, tert-butyl)", "ωB97M-V": 97.2, "PBE0-D3(BJ)": 105.2, "r²SCAN-D4": 98.7, "ωB97M(2)": 99.5, "CCSD(T)": 97.2}, {"member": "Sn(NMe2)4 (Z = NMe2, dimethylamido)", "ωB97M-V": 96.0, "PBE0-D3(BJ)": 102.9, "r²SCAN-D4": 96.9, "ωB97M(2)": 98.5, "CCSD(T)": 97.2}], "agreement": {"margin": 4.0, "all methods": {"on_each_member's_sign": {"agree": 4, "disagree": 0}, "on_each_pair's_order": {"agree": 1, "disagree": 0, "too_close_to_tell": 5}}, "PBE0-D3(BJ) against ωB97M-V": {"on_each_member's_sign": {"agree": 4, "disagree": 0}, "on_each_pair's_order": {"agree": 1, "disagree": 0, "too_close_to_tell": 5}, "mean_difference": 7.45, "mean_absolute_difference_as_percent_of_the_mean_size": 7.6, "mean_absolute_difference_in_changes_between_members_as_percent_of_their_mean_size": null}, "r²SCAN-D4 against ωB97M-V": {"on_each_member's_sign": {"agree": 4, "disagree": 0}, "on_each_pair's_order": {"agree": 2, "disagree": 0, "too_close_to_tell": 4}, "mean_difference": 1.35, "mean_absolute_difference_as_percent_of_the_mean_size": 1.4, "mean_absolute_difference_in_changes_between_members_as_percent_of_their_mean_size": null}, "ωB97M(2) against ωB97M-V": {"on_each_member's_sign": {"agree": 4, "disagree": 0}, "on_each_pair's_order": {"agree": 2, "disagree": 0, "too_close_to_tell": 4}, "mean_difference": 2.4, "mean_absolute_difference_as_percent_of_the_mean_size": 2.4, "mean_absolute_difference_in_changes_between_members_as_percent_of_their_mean_size": null}, "CCSD(T) against ωB97M-V": {"on_each_member's_sign": {"agree": 4, "disagree": 0}, "on_each_pair's_order": {"agree": 2, "disagree": 0, "too_close_to_tell": 4}, "mean_difference": 0.35, "mean_absolute_difference_as_percent_of_the_mean_size": 0.4, "mean_absolute_difference_in_changes_between_members_as_percent_of_their_mean_size": null}}}, {"quantity": "the saddle point's enthalpy over the separate reactants at 298 K, in kJ/mol", "methods_and_checks": ["Single points, in Gaussian bases, on PBE0-D3(BJ) structures, with shared vibrational and spin–orbit terms. CCSD(T) is in a triple-zeta basis, with MP2's correction to quadruple zeta. A member may never have been made. The check that follows covers only the members that are marked as within it. A check on 9 measured activation energies (of β-hydride elimination from alkyls of B, Al and Ga, and of the decay of SiH4, Si2H6 and GeH4) missed its marks, as only 5 gave a saddle in PBE0. With ωB97M-V added for such saddles, 9 of the same cases give one, and ωB97M-V is off by a mean of 10 kJ/mol (6.3%), and most on Si2H6, whose saddle lies under its products. Its changes between like molecules are 83% off, and too few are clear for a verdict."], "members": [{"member": "SnMe(NMe2)3 (Z = Me)", "ωB97M-V": 238.7, "PBE0-D3(BJ)": 230.5, "r²SCAN-D4": 210.7, "ωB97M(2)": 240.6, "CCSD(T)": 238.1}, {"member": "Sn(iPr)(NMe2)3 (Z = iPr, isopropyl)", "ωB97M-V": 236.3, "PBE0-D3(BJ)": 228.3, "r²SCAN-D4": 213.0, "ωB97M(2)": 239.1, "CCSD(T)": 237.8}, {"member": "Sn(tBu)(NMe2)3 (Z = tBu, tert-butyl)", "ωB97M-V": 231.7, "PBE0-D3(BJ)": 225.1, "r²SCAN-D4": 203.9, "ωB97M(2)": 233.5, "CCSD(T)": 231.2}, {"member": "Sn(NMe2)4 (Z = NMe2, dimethylamido)", "ωB97M-V": 230.5, "PBE0-D3(BJ)": 222.5, "r²SCAN-D4": 204.6, "ωB97M(2)": 232.5, "CCSD(T)": 231.7}], "agreement": {"margin": 4.0, "all methods": {"on_each_member's_sign": {"agree": 4, "disagree": 0}, "on_each_pair's_order": {"agree": 3, "disagree": 0, "too_close_to_tell": 3}}, "PBE0-D3(BJ) against ωB97M-V": {"on_each_member's_sign": {"agree": 4, "disagree": 0}, "on_each_pair's_order": {"agree": 3, "disagree": 0, "too_close_to_tell": 3}, "mean_difference": -7.7, "mean_absolute_difference_as_percent_of_the_mean_size": 3.3, "mean_absolute_difference_in_changes_between_members_as_percent_of_their_mean_size": 16.4}, "r²SCAN-D4 against ωB97M-V": {"on_each_member's_sign": {"agree": 4, "disagree": 0}, "on_each_pair's_order": {"agree": 4, "disagree": 0, "too_close_to_tell": 2}, "mean_difference": -26.2, "mean_absolute_difference_as_percent_of_the_mean_size": 11.2, "mean_absolute_difference_in_changes_between_members_as_percent_of_their_mean_size": 54.8}, "ωB97M(2) against ωB97M-V": {"on_each_member's_sign": {"agree": 4, "disagree": 0}, "on_each_pair's_order": {"agree": 4, "disagree": 0, "too_close_to_tell": 2}, "mean_difference": 2.12, "mean_absolute_difference_as_percent_of_the_mean_size": 0.9, "mean_absolute_difference_in_changes_between_members_as_percent_of_their_mean_size": 10.6}, "CCSD(T) against ωB97M-V": {"on_each_member's_sign": {"agree": 4, "disagree": 0}, "on_each_pair's_order": {"agree": 4, "disagree": 0, "too_close_to_tell": 2}, "mean_difference": 0.4, "mean_absolute_difference_as_percent_of_the_mean_size": 0.4, "mean_absolute_difference_in_changes_between_members_as_percent_of_their_mean_size": 27.4}}}]}